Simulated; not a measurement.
{"molecule": "AlH2Cl", "what": "The cross section and rate for the ionisation of chlorodihydridoaluminium by electrons, with its polarisability, in the gas", "formula": "H2AlCl", "about": "Each species is calculated as one molecule in vacuum, in its lowest form found. Molecules are chosen to fill series, and some have never been made.", "series": ["The ions of MH2Cl, in the gas", "The ions of AlClX2, in the gas", "The ions of AlH2X, in the gas", "The ions of AlHₙCl, in the gas", "The ions of AlH₃₋ₙClₙ, in the gas"], "method": {"structure": "The lowest form found of the neutral, a singlet, from starts that the learned potential OrbMol-v2 proposed. It was relaxed in ωB97X-D3(BJ), in PySCF.", "cross_section": "The binary-encounter-Bethe (BEB) model of Kim and Rudd (Phys. Rev. A 50, 3954), a formula with no fitted constant, on the binding and kinetic energies of Hartree–Fock orbitals from PySCF 2.15.1. Those are in def2-TZVP. The level with the largest share (96%) of the orbital that ωB97X-D3(BJ)'s ion lacks is moved to ωB97M-V's vertical ionisation energy, as is any that lies above that, and the others keep Hartree–Fock's energies, which are often too deep. The rates depend strongly on those levels, so they're rougher than the peak. It's the total over all the ions that a collision gives, but leaves out excitation followed by autoionisation. Orbitals of like energies are listed together. Atoms beyond Ne have that basis uncontracted, and SBKJC core potentials, after Huo and Kim (Chem. Phys. Lett. 319, 576). Ionisation from those cores is left out.", "on_G₀W₀'s_levels": "The same sum, on ωB97X-D3(BJ)'s orbitals in that basis, with their binding energies from PySCF's G₀W₀ (density-fitted, by analytic continuation), and with no level moved. Each estimates a band of the photoelectron spectrum, without spin–orbit coupling, though beyond about 20 eV a real band often breaks up into satellites. Levels that DFT puts deeper than 40 eV only keep DFT's energies, and are marked so. A level's make-up is Löwdin's, in the free atoms' orbitals.", "dipole_and_polarisability": "ωB97M-V without its VV10 term, in PySCF, with all electrons in x2c-TZVPPall and diffuse functions. The polarisability is the electronic part alone, from the dipole in small static fields."}, "checks_against_measurements": ["On 13 measured peak cross sections of main-group molecules (etchants, CO2 and halides of Si, Ga, Ge and Sn), BEB on Hartree–Fock's levels is off by a mean of 1.54 Å² (20.6%), and it misses the limits that were set beforehand (20% in values, 50% in their differences, and 85% of those with the right sign). Its mean signed error is -9.8%, and its largest is 3.71 Å². Its differences between related molecules are 38% off, and 10 of the 11 that are clearly not zero have the right sign. On those 13, BEB on G₀W₀'s levels is off by 22.7%, and misses the limits too. On 7 more (alcohols, oxides of nitrogen and C2H2), which are too few to judge, the two are off by 12.5% and 20.6%, or 16.1% and 19.5% with a rough value for SiMe4.", "The rates, and the cross sections away from the peak, aren't checked.", "On 240 measured photoelectron bands up to 20 eV, of 50 small closed-shell molecules with no metal (matched in order), G₀W₀ is off by a mean of 0.24 eV (1.6%) and at most 1.0 eV, which passes the limit of 3% that was set beforehand. On 58 measured first bands of closed shells, many with heavy atoms, G₀W₀ is off by a mean of 0.15 eV (1.3%) and at most 0.5 eV, which passes the limit of 3% that was set beforehand. Radicals' aren't checked.", "On 16 measured polarisabilities (of hydrides, halides, three metallocenes and OsO4), ωB97M-V is off by a mean of 0.31 Å³ (3.6%), which passes the limit of 6% that was set beforehand, as do its trends. It had no case like this one, so this counts as unchecked."], "vertical_ionisation_energy_eV": {"ωB97M-V": 11.16, "PBE0-D3(BJ)": 10.89, "r²SCAN-D4": 10.71, "B2GP-PLYP-D3(BJ)": 11.17, "CCSD(T)": 11.35}, "Hartree–Fock_orbitals_[binding_eV,kinetic_eV,electrons]": [[11.8, 17.6, 2, "moved to the ionisation energy"], [12.8, 21.7, 2], [13.3, 18.0, 4], [16.0, 13.1, 2], [29.3, 14.2, 2]], "BEB_cross_section_Å²": {"12 eV": 0.114, "15 eV": 1.02, "20 eV": 2.96, "30 eV": 5.3, "50 eV": 6.84, "70 eV": 6.95, "100 eV": 6.5, "200 eV": 4.85, "500 eV": 2.7, "1000 eV": 1.6}, "its_peak": {"eV": 62, "Å²": 6.98}, "BEB_rate_coefficient_for_Maxwellian_electrons_m³_per_s": {"kT = 2 eV": {"value": 1.3e-16, "with_the_methods'_highest_and_lowest_ionisation_energies": [1.3e-16, 1.6e-16]}, "kT = 3 eV": {"value": 1.3e-15, "with_the_methods'_highest_and_lowest_ionisation_energies": [1.3e-15, 1.5e-15]}, "kT = 5 eV": {"value": 9.8e-15, "with_the_methods'_highest_and_lowest_ionisation_energies": [9.6e-15, 1e-14]}, "kT = 10 eV": {"value": 5.2e-14, "with_the_methods'_highest_and_lowest_ionisation_energies": [5.1e-14, 5.4e-14]}}, "on_G₀W₀'s_levels": {"G₀W₀_levels_[binding_eV,kinetic_eV,electrons,make-up]": [[11.5, 18.2, 2, "48% H 1s, 40% Cl 3p"], [12.4, 21.7, 2, "93% Cl 3p"], [12.8, 18.1, 4, "55% Cl 3p, 24% H 1s"], [15.4, 12.7, 2, "33% Cl 3p, 33% Al 3s"], [25.0, 14.3, 2, "85% Cl 3s"]], "BEB_cross_section_Å²": {"12 eV": 0.0658, "15 eV": 1.11, "20 eV": 3.17, "30 eV": 5.63, "50 eV": 7.21, "70 eV": 7.29, "100 eV": 6.8, "200 eV": 5.05, "500 eV": 2.81, "1000 eV": 1.66}, "its_peak": {"eV": 62, "Å²": 7.34}, "BEB_rate_coefficient_for_Maxwellian_electrons_m³_per_s": {"kT = 2 eV": 1.4e-16, "kT = 3 eV": 1.4e-15, "kT = 5 eV": 1e-14, "kT = 10 eV": 5.5e-14}, "agreement": "Its first level, at 11.47 eV, is 3% above ωB97M-V's vertical ionisation energy. Its peak is 5% above that on Hartree–Fock's levels, and its rate at kT = 3 eV is 6% above theirs."}, "in_ωB97M-V": {"dipole_moment_D": 1.26, "mean_polarisability_Å³": 6.28}, "atoms_in_ωB97X-D3(BJ)_Å": "Al 0.000 0.000 0.000; H -0.311 -0.164 -1.532; H 1.080 0.975 0.594; Cl -1.104 -1.165 1.348", "run_times": ["ωB97X-D3(BJ) relaxations of a neutral species, with its vibrations, and its single points in four functionals and with spin–orbit coupling, and its ions at that structure, its Hartree–Fock orbitals and its dipole in small fields, in PySCF (4 atoms): 62 s on 4 vCPUs (AMD EPYC).", "ωB97X-D3(BJ) single points of a neutral and its cation, with the neutral's Hartree–Fock orbitals and G0W0 levels, in PySCF (4 atoms): 25 s on 4 vCPUs (Intel Xeon)."]}